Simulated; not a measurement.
{"property": "XPS core-level shifts at a defect", "host": "hexagonal La₂O₃", "formula": "La2O3", "space_group": "P-3m1", "defect": "Si on a site of La next to a vacancy of O", "symbol": "Si_La–v_O(+1)", "charge": 1, "series": ["Core-level shifts of Si in hexagonal La₂O₃", "Core-level shifts of the host's atoms around a guest on a site of La next to a vacancy of O in hexagonal La₂O₃"], "method": "Every value is calculated by DFT, and not measured, in the plane-wave PAW program VASP 6.6.1. The cell has 120 sites, on a lattice from r²SCAN in our DFT code, with one mean-value k-point, a cutoff of 410 eV and the PAW files La, O and Si_GW. The start is the lowest state of this charge in an earlier search of many sites, shapes and spins, in r²SCAN and HSE06. Its relaxation is in the meta-GGA r²SCAN, as a closed shell. That state's bonds, charges and core levels are used to choose at most three atoms, within 5.5 Å of the defect. On that structure, r²SCAN, the screened hybrid HSE06 and the GGA PBEsol give each one's binding energy as the difference of two total energies (ΔSCF), without and with a whole core hole. Its electron leaves the cell, the valence electrons relax, and the atoms and the other core electrons are held. The hole has no spin, and there is no spin–orbit coupling. Such an energy holds a constant of the PAW file, so only its shift is given, from a reference in the same supercell. Our own code aligns each cell with the perfect one by its far atoms' core levels, and takes out the potential of a charged defect's images, as Kumagai and Oba's point charges (Phys. Rev. B 89, 195205) in the crystal's calculated static permittivity. Bader charges are from critic2, with the smooth valence density summed in the whole density's basins, so they can differ from all-electron ones. The warm-ups start from neutral atoms' density, which in a charged cell draws a harmless warning from VASP's mixer (BRMIX).", "definitions": "A positive shift is to a higher binding energy. It's that between two peaks of one sample, with one Fermi level, in the limit of few defects. A defect that moves the Fermi level also moves all the peaks together, which isn't counted. A charged defect's own potential is counted, with no screening by free carriers or by a nearby defect of the other sign. The initial-state part is from the Kohn–Sham core level in the ground state, and the screening part is the rest, which is negative where the electrons screen the hole better than at the reference. The final state is the one that an SCF with a closed shell reached, and there are no satellites, widths or intensities. Few atoms lie beside a dilute defect, so a shift doesn't show that its peak could be seen. A small v is a vacancy.", "lab_check": "This method missed its lab check, whose mark was a mean miss of 25%. On 36 shifts of a host's atom with one or two known bonds changed, r²SCAN's mean miss was 0.63 eV, or 56% of the measured shifts' mean size (59% in HSE06 and 52% in PBEsol). Of the 34 that were measured at 0.3 eV or more, it gave 33 the right sign and 1 almost no shift, but it gave the smaller shift of Si–H in silicon the wrong sign. All are lines of O, C, Si, Ge or As, so no metal's line was checked, and none was measured at a lone defect in a bulk crystal. They are of the same bond at a surface, at an interface or in a film, where its strain, screening and charge differ. Our shift was too large in 13 of the 14 where our defect was charged (mostly O–H), and too small in 15 of the 22 where it was neutral. On 6 shifts between two forms of a guest, mostly in heavily doped or implanted samples, r²SCAN's mean miss was 2.55 eV (89%), with every sign right. Most of that miss is from two shifts in SiO₂ between forms of opposite charge, which it made about 2.5 times too large.", "known_error": "In our tests in r²SCAN, a cell about twice as large moved 35 shifts at 16 charged defects by a mean 0.02 eV (1.5% of their mean size) and at most 0.08, and 12 shifts at 6 neutral ones by a mean 0.04 eV (6%) and at most 0.15, at a deep defect in silicon. A cutoff of 600 eV with harder PAW files for the light elements moved 20 shifts by a mean 0.01 eV (0.7%). Like atoms' core levels in the perfect cells differ by up to 0.04 eV, and mostly by under 0.01, so a shift of under 0.1 eV means little. Searching 61 defects again, with three times the random moves, found a lower state at 7 of their 183 stable charges (4%).", "notes": ["In our tests on a few gas molecules, the frozen core of this PAW file for Si made Si 2p shifts about 10% larger than all-electron ΔSCF's in PySCF with bonds to F or Cl, and about 20% with bonds to O."], "lines": [{"line": "Si 2p", "atom": "Si1", "which": "the defect's own Si", "neighbours_in_r²SCAN": "3 O at 1.71 to 1.74 Å", "Bader_charge_in_r²SCAN_e": 1.77, "against": "the line of Si_La(+1) in the same crystal", "shift_eV": {"r²SCAN": -1.25, "HSE06": -1.23, "PBEsol": -1.05}, "agreement_between_methods": "The three methods agree on the sign. They span 0.20 eV, or 17% of their mean size.", "parts_in_r²SCAN_eV": {"initial_state": -0.5, "screening": -0.75}, "alignment_and_images_included_in_r²SCAN_eV": -0.01, "reference_sites_in_r²SCAN": [{"neighbours": "4 O at 1.65 to 1.68 Å", "Bader_charge_e": 3.15}]}, {"line": "O 1s", "atom": "O2", "which": "the O whose bonds the defect changes most, or one of several such, which is on or near a site of its own, 1.7 Å from the nearest part of the defect", "neighbours_in_r²SCAN": "1 Si at 1.71 Å and 3 La at 2.57 to 2.68 Å", "Bader_charge_in_r²SCAN_e": -1.55, "against": "the line of O on the same kind of site in the perfect crystal", "shift_eV": {"r²SCAN": 0.73, "HSE06": 0.73, "PBEsol": 0.65}, "shift_from_the_mean_line_of_all_its_sites_eV": {"r²SCAN": 0.86, "HSE06": 0.86, "PBEsol": 0.78}, "agreement_between_methods": "The three methods agree on the sign. They span 0.08 eV, or 11% of their mean size.", "parts_in_r²SCAN_eV": {"initial_state": 0.49, "screening": 0.24}, "alignment_and_images_included_in_r²SCAN_eV": -0.05, "reference_sites_in_r²SCAN": [{"share": 0.33, "neighbours": "6 La at 2.73 Å", "Bader_charge_e": -1.44, "shift_from_the_mean_eV": -0.26}, {"is_this_atom's": true, "share": 0.67, "neighbours": "4 La at 2.37 to 2.45 Å", "Bader_charge_e": -1.36, "shift_from_the_mean_eV": 0.13}]}, {"line": "O 1s", "atom": "O4", "which": "of the O at and around the defect, the one with the largest initial-state shift, which is on or near a site of its own, 1.7 Å from the nearest part of the defect", "neighbours_in_r²SCAN": "1 Si at 1.74 Å and 3 La at 2.39 to 2.41 Å", "Bader_charge_in_r²SCAN_e": -1.53, "against": "the line of O on the same kind of site in the perfect crystal", "shift_eV": {"r²SCAN": 1.02, "HSE06": 1.04, "PBEsol": 0.95}, "shift_from_the_mean_line_of_all_its_sites_eV": {"r²SCAN": 1.15, "HSE06": 1.17, "PBEsol": 1.08}, "agreement_between_methods": "The three methods agree on the sign. They span 0.09 eV, or 9% of their mean size.", "parts_in_r²SCAN_eV": {"initial_state": 0.66, "screening": 0.36}, "alignment_and_images_included_in_r²SCAN_eV": -0.04, "reference_sites_in_r²SCAN": [{"share": 0.33, "neighbours": "6 La at 2.73 Å", "Bader_charge_e": -1.44, "shift_from_the_mean_eV": -0.26}, {"is_this_atom's": true, "share": 0.67, "neighbours": "4 La at 2.37 to 2.45 Å", "Bader_charge_e": -1.36, "shift_from_the_mean_eV": 0.13}]}], "structure_in_r²SCAN": {"shape": "One Si lies 0.84 Å from a 7-fold site of La, with 3 O at 1.71 to 1.74 Å. A 4-fold site of O is empty, 2.24 Å from the Si. The empty site of O is of kind 2 of 2, which has 4 La at 2.37 to 2.45 Å in the perfect crystal.", "largest_force_eV_per_Å": 0.03, "triplet_above_the_closed_shell_at_this_structure_and_k_point_eV": 2.42, "nearest_and_most_shifted_atoms": {"columns": "atom, x, y and z (Å from the defect's middle), Bader charge (e), and initial-state shift (eV; La 3d, O 1s and Si 2p) from its own site in the perfect crystal, or for one of the defect's own atoms from its reference", "rows": ["Si1 0.970 -0.557 -0.090 +1.77 -0.50", "O2 1.078 -2.255 0.090 -1.55 +0.49", "O3 2.496 0.197 0.092 -1.55 +0.49", "O4 0.954 -0.548 -1.827 -1.53 +0.66", "La5 -2.945 -0.659 0.812 +2.06 +0.18", "La6 -0.898 2.882 0.802 +2.06 +0.22", "La7 -1.015 0.584 -2.584 +2.06 +0.09", "O8 -2.817 -0.513 -1.589 -1.38 +0.19", "O9 -0.962 2.712 -1.612 -1.38 +0.19", "O10 -2.701 1.559 2.087 -1.44 +0.23", "O11 -1.321 -1.890 2.319 -1.40 -0.23", "La12 2.991 0.550 -2.494 +2.10 +0.13", "O13 1.000 2.101 2.305 -1.40 -0.23", "La14 1.012 -2.853 -2.518 +2.10 +0.18", "La15 -0.957 0.538 3.707 +2.11 +0.18", "O16 3.287 -1.892 2.363 -1.40 -0.25", "La17 -0.946 -3.844 0.752 +2.11 +0.28", "La18 2.862 2.750 0.754 +2.11 +0.27", "La19 1.010 3.988 3.767 +2.09 -0.25", "La20 -2.964 -2.863 3.778 +2.09 -0.28"]}, "references": {"Si_La(+1)": "One Si lies 0.91 Å from a 7-fold site of La, with 4 O at 1.65 to 1.68 Å."}, "primitive_cell_Å": ["3.9352 0.0000 0.0000", "-1.9676 3.4080 0.0000", "0.0000 0.0000 6.1270"], "supercell_matrix": [[2, 4, 0], [2, -2, 0], [-1, -2, -2]], "nearest_image_Å": 13.6}, "run_times": ["r²SCAN relaxation in VASP, with core levels and a triplet's single point, 2 runs (119 to 120 atoms): 2,745 to 3,113 s each on 16 vCPUs (AMD EPYC, Intel Xeon).", "r²SCAN relaxation of the perfect cell in VASP, with core levels (120 atoms): 1,021 s on 16 vCPUs (AMD EPYC).", "r²SCAN single point in VASP, and its Bader charges in critic2, 3 runs (119 to 120 atoms): 353 to 2,709 s each on 16 vCPUs (AMD EPYC).", "r²SCAN single points without a core hole and with each, in VASP, from a semilocal warm-up, 3 runs (119 to 120 atoms): 1,873 to 2,450 s each on 16 vCPUs (AMD EPYC).", "HSE06 single point without a core hole, in VASP, from a semilocal warm-up, 3 runs (119 to 120 atoms): 1,589 to 1,945 s each on 16 vCPUs (AMD EPYC, Intel Xeon).", "HSE06 single point with a core hole, in VASP, from a semilocal warm-up, 6 runs (119 to 120 atoms): 1,027 to 1,932 s each on 16 vCPUs (AMD EPYC, Intel Xeon).", "PBEsol single points without a core hole and with each, in VASP, from a semilocal warm-up, 3 runs (119 to 120 atoms): 431 to 1,007 s each on 16 vCPUs (AMD EPYC).", "PBEsol single point without a core hole, in VASP, from a semilocal warm-up (120 atoms): 292 s on 16 vCPUs (AMD EPYC)."]}